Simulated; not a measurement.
{"material": "amorphous SiO₂/largely crystalline HfO₂ with an oxide layer of 75% Ba and 25% La", "family": "dipole layers between amorphous silica and largely crystalline hafnia", "design": {"dopant": "Ba", "codopant": "La", "share": 25}, "added_cations_1e14_per_cm2": {"Ba": 5.44, "La": 1.81}, "method": "Learned potentials made this structure. NEP89 quenched the two films, and PET-MAD relaxed them, and then, with every mass set to 25 u, melted the middle of the stack at 5000 K, held it at 3200 K for 4.5 ps, cooled it to 1400 K in 9 ps and then to 100 K, and relaxed it. r²SCAN at 500 eV (PAW, Γ point, dipole correction) then relaxed it for up to 12 steps, towards 0.12 eV/Å. Atoms tagged 0 stayed where the potentials put them, and those tagged 2 moved as one body. The undoped stacks' and crystalline oxides' values were calculated beforehand in the DFT code, with the same PAW files. A threshold shift is the vacuum step of a blank, which is the same stack with a layer of HfO₂, less this stack's.", "check_against_measurements": "This method missed its check: for six elements, differences between mean shifts were 0.32 V off, where 0.25 was allowed and predicting no change gives 0.44. That supports a large change's direction, and not its size. The other quantities are unchecked. No measured shift was compared for Ba.", "limits": "There is no silicon channel, gate metal or fixed charge, and the layer was put at the interface by hand. The potentials have no explicit long-range electrostatics. PET-MAD's energies favour large dipoles more than r²SCAN's do, so it probably exaggerates differences between layers. The slab's free faces can set its gap. The melt's height is fixed by an assumed volume for each oxide, which the added thickness mostly repeats.", "note": "This is one small glass. Its step scatters from glass to glass by 0.6 to 1.2 V, depending on the layer, so only the mean of many is a prediction. A state's shares are as the DFT code divides it among the atoms, and another division would give other shares.", "zero_of_the_shifts": "The blank only adds HfO₂ to HfO₂, which should shift nothing, yet its vacuum step lies 0.26 ± 0.05 V from that of the stack with no layer, for an unknown cause. So the zero of these shifts is unsure by about that much, and those from the blank were mostly more negative than the measured ones.", "threshold_shift_of_all_cells_V": {"mean": -1.266, "standard_error": 0.076, "cells": 128, "mean_from_the_stack_with_no_layer": -1.001}, "r2SCAN": {"vacuum_step_hafnia_less_silica_eV": 1.421, "slab_gap_eV": 3.114, "highest_filled_state_shares": {"Si": 0.0, "O": 0.93, "Hf": 0.04, "Ba": 0.01, "La": 0.01}, "lowest_empty_state_shares": {"Si": 0.26, "O": 0.7, "Hf": 0.0, "Ba": 0.03, "La": 0.01}, "threshold_shift_V": -2.961, "largest_force_left_eV_per_angstrom": 0.147, "dopants": {"Ba": {"effective_coordination_number": 5.68, "oxygen_bond_angstrom": 2.699, "share_of_its_oxygens_on_Si": 0.61, "share_of_its_oxygens_on_Hf": 0.46}, "La": {"effective_coordination_number": 6.26, "oxygen_bond_angstrom": 2.48, "share_of_its_oxygens_on_Si": 0.43, "share_of_its_oxygens_on_Hf": 0.71}}, "Si_O_Si_bridges": 42, "oxygens_on_one_Si": 12, "O_O_bonds": 0}, "structure_from_the_learned_potentials": {"cell_angstrom": [10.5, 10.5, 30.0], "elements": "Si O Si O O O O Si Si Si O Si Si O O O O O Si O O O Si Si O O Si O O Si Si O Si O O O O O Si O O Si O O O O O Si Si O O O O Si Si O O O O O O Si Si O O O O Si O Si O O O Hf Hf O Hf Hf O Hf Hf O O O O O O O O O Hf Hf Hf O O O O O O O Hf Hf Hf Hf O O O O Hf O O O Hf O O Hf O O O O O Hf O O O O O Hf O O O O Hf O Hf Hf Hf Hf O O O O O Hf O Ba La O O O Ba O O Ba O Ba O Ba La O Ba", "tags": "11111001000011011001110101010110000100111000010100101100000111001011101122211121121121111122211112121112121211111212221211212212111211111211122111111111111111111", "positions_angstrom": [[6.438, 6.957, 9.711], [8.683, 9.508, 12.105], [1.888, 4.733, 10.723], [3.122, 10.458, 12.395], [7.263, 0.552, 9.773], [4.228, 0.771, 6.061], [3.615, 0.023, 8.415], [10.174, 6.393, 10.156], [8.544, 1.323, 6.177], [1.654, 8.799, 6.681], [7.317, 7.693, 6.158], [6.32, 3.353, 6.213], [2.07, 4.851, 16.115], [7.463, 3.626, 9.976], [10.498, 6.438, 8.602], [1.916, 3.667, 15.014], [9.21, 5.209, 10.694], [3.289, 8.769, 6.512], [4.272, 9.977, 7.03], [6.873, 8.336, 10.43], [9.528, 7.797, 10.481], [3.515, 4.798, 16.885], [1.027, 1.058, 5.892], [6.058, 3.091, 9.294], [3.034, 5.487, 8.078], [5.531, 2.091, 10.512], [7.544, 6.204, 6.801], [7.169, 6.33, 15.206], [8.376, 9.32, 8.041], [6.722, 1.122, 11.224], [7.696, 4.75, 11.198], [3.107, 3.1, 7.187], [0.102, 6.146, 7.022], [7.594, 2.522, 5.628], [7.888, 10.376, 5.761], [1.498, 3.797, 11.93], [9.104, 5.886, 6.494], [1.35, 9.315, 8.223], [1.722, 0.203, 11.734], [9.791, 10.401, 9.923], [1.061, 6.136, 10.924], [2.081, 4.222, 7.722], [1.308, 1.248, 7.498], [0.946, 4.78, 6.715], [2.177, 1.953, 5.114], [0.696, 1.178, 12.49], [8.712, 1.345, 7.821], [7.122, 8.958, 11.938], [7.343, 9.203, 6.761], [6.665, 4.953, 6.22], [7.881, 1.773, 12.05], [1.139, 9.95, 5.634], [6.159, 10.273, 12.006], [4.106, 5.573, 9.278], [8.544, 0.18, 8.945], [5.803, 9.532, 7.153], [6.145, 2.661, 7.691], [0.892, 7.412, 6.373], [7.179, 6.339, 8.379], [6.602, 5.887, 10.907], [1.492, 3.945, 9.272], [9.897, 9.224, 11.08], [2.012, 0.276, 8.609], [4.918, 3.121, 5.376], [3.408, 5.26, 10.71], [10.025, 1.533, 5.532], [1.781, 0.76, 10.127], [8.077, 7.417, 14.363], [5.114, 4.36, 9.119], [3.613, 2.255, 5.887], [4.86, 7.0, 9.305], [6.982, 7.904, 13.142], [2.047, 9.622, 23.037], [9.053, 7.95, 24.167], [0.314, 5.514, 22.559], [9.138, 4.302, 19.005], [9.072, 2.58, 21.917], [8.836, 2.538, 17.963], [9.062, 4.524, 23.065], [7.44, 4.303, 14.885], [5.518, 7.875, 20.396], [7.304, 6.706, 24.295], [5.613, 6.845, 18.627], [7.413, 1.024, 21.756], [5.551, 1.558, 23.742], [1.979, 6.616, 18.76], [8.973, 9.731, 19.19], [10.423, 1.403, 17.728], [5.625, 9.662, 19.201], [5.571, 1.606, 20.087], [3.794, 0.223, 23.574], [7.295, 0.222, 23.586], [5.55, 7.959, 24.161], [0.336, 8.894, 20.598], [3.764, 1.063, 18.037], [2.427, 4.064, 19.463], [3.834, 3.58, 21.589], [3.806, 9.145, 24.877], [1.711, 9.703, 18.477], [9.054, 1.554, 23.757], [0.321, 0.336, 19.512], [2.75, 10.417, 16.611], [3.905, 0.391, 19.846], [3.814, 5.517, 22.557], [3.865, 6.314, 20.64], [2.052, 1.558, 23.739], [7.296, 6.187, 20.612], [2.042, 7.052, 22.361], [7.339, 5.407, 18.707], [3.82, 1.094, 21.805], [1.267, 9.771, 15.401], [3.666, 8.912, 20.559], [2.079, 2.551, 21.841], [5.564, 4.531, 23.054], [7.492, 4.067, 17.01], [0.293, 0.22, 23.584], [5.544, 7.051, 22.355], [3.803, 6.704, 24.298], [8.428, 8.728, 15.244], [0.299, 9.14, 24.886], [5.564, 4.26, 18.889], [7.283, 0.312, 19.807], [7.293, 9.143, 24.886], [3.891, 8.921, 16.176], [2.063, 4.528, 23.056], [0.304, 6.7, 24.304], [7.32, 3.58, 21.522], [7.318, 5.515, 22.557], [0.329, 3.667, 21.279], [7.276, 8.849, 20.85], [3.772, 1.246, 15.536], [5.552, 9.623, 23.025], [3.878, 5.302, 18.846], [8.942, 1.802, 19.875], [0.676, 4.87, 19.198], [8.983, 7.908, 20.337], [5.572, 2.612, 21.948], [2.05, 7.954, 24.166], [0.23, 6.281, 20.605], [8.616, 7.027, 18.516], [0.154, 1.07, 21.732], [9.056, 7.047, 22.359], [9.047, 9.618, 23.04], [1.984, 7.798, 20.386], [9.427, 6.653, 13.906], [3.699, 2.398, 13.426], [0.19, 4.705, 13.831], [5.846, 3.243, 14.853], [7.784, 4.441, 12.745], [7.284, 1.267, 17.837], [0.187, 7.812, 16.772], [2.024, 1.362, 20.123], [1.758, 6.201, 15.21], [2.962, 8.292, 13.941], [9.186, 3.322, 14.962], [6.295, 8.712, 16.852], [0.785, 4.803, 17.169], [10.001, 2.474, 10.686], [5.196, 2.559, 17.029], [0.892, 9.236, 11.649], [9.689, 0.615, 14.548]]}, "structure_after_r2SCAN": {"cell_angstrom": [10.5, 10.5, 30.0], "elements": "Si O Si O O O O Si Si Si O Si Si O O O O O Si O O O Si Si O O Si O O Si Si O Si O O O O O Si O O Si O O O O O Si Si O O O O Si Si O O O O O O Si Si O O O O Si O Si O O O Hf Hf O Hf Hf O Hf Hf O O O O O O O O O Hf Hf Hf O O O O O O O Hf Hf Hf Hf O O O O Hf O O O Hf O O Hf O O O O O Hf O O O O O Hf O O O O Hf O Hf Hf Hf Hf O O O O O Hf O Ba La O O O Ba O O Ba O Ba O Ba La O Ba", "tags": "11111001000011011001110101010110000100111000010100101100000111001011101122211121121121111122211112121112121211111212221211212212111211111211122111111111111111111", "positions_angstrom": [[6.414, 6.987, 9.685], [8.554, 9.563, 12.028], [1.84, 4.753, 10.714], [3.038, 10.464, 12.335], [7.268, 0.619, 9.747], [4.228, 0.771, 6.061], [3.615, 0.023, 8.415], [10.181, 6.435, 10.156], [8.544, 1.323, 6.177], [1.654, 8.799, 6.681], [7.317, 7.693, 6.158], [6.32, 3.353, 6.213], [1.77, 4.94, 15.85], [7.475, 3.69, 9.92], [10.498, 6.438, 8.602], [1.586, 3.652, 14.869], [9.247, 5.222, 10.675], [3.289, 8.769, 6.512], [4.272, 9.977, 7.03], [6.801, 8.42, 10.304], [9.468, 7.803, 10.477], [3.215, 4.99, 16.572], [1.027, 1.058, 5.892], [6.065, 3.147, 9.27], [3.034, 5.487, 8.078], [5.507, 2.164, 10.458], [7.544, 6.204, 6.801], [6.977, 6.451, 14.994], [8.376, 9.32, 8.041], [6.674, 1.195, 11.182], [7.718, 4.795, 11.156], [3.107, 3.1, 7.187], [0.102, 6.146, 7.022], [7.594, 2.522, 5.628], [7.888, 10.376, 5.761], [1.328, 3.854, 11.892], [9.104, 5.886, 6.494], [1.35, 9.315, 8.223], [1.627, 0.206, 11.715], [9.782, 10.385, 9.907], [1.104, 6.212, 10.863], [2.081, 4.222, 7.722], [1.308, 1.248, 7.498], [0.946, 4.78, 6.715], [2.177, 1.953, 5.114], [0.584, 1.193, 12.416], [8.712, 1.345, 7.821], [6.993, 9.046, 11.818], [7.343, 9.203, 6.761], [6.665, 4.953, 6.22], [7.826, 1.834, 12.024], [1.139, 9.95, 5.634], [6.043, 10.359, 11.893], [4.09, 5.575, 9.288], [8.544, 0.18, 8.945], [5.803, 9.532, 7.153], [6.145, 2.661, 7.691], [0.892, 7.412, 6.373], [7.179, 6.339, 8.379], [6.634, 5.948, 10.896], [1.474, 3.95, 9.254], [9.817, 9.232, 11.092], [2.012, 0.276, 8.609], [4.918, 3.121, 5.376], [3.395, 5.184, 10.702], [10.025, 1.533, 5.532], [1.736, 0.77, 10.103], [7.882, 7.534, 14.17], [5.146, 4.422, 9.056], [3.613, 2.255, 5.887], [4.825, 7.007, 9.319], [6.757, 7.978, 12.973], [1.653, 10.023, 22.641], [8.659, 8.352, 23.772], [-0.08, 5.915, 22.163], [8.792, 4.612, 18.559], [8.669, 2.963, 21.514], [8.54, 2.854, 17.466], [8.668, 4.926, 22.669], [7.089, 4.42, 14.783], [5.103, 8.268, 20.011], [6.91, 7.107, 23.899], [5.245, 7.188, 18.265], [6.989, 1.444, 21.352], [5.157, 1.96, 23.346], [1.585, 6.923, 18.365], [8.572, 10.054, 18.799], [10.071, 1.584, 17.357], [5.201, 10.051, 18.786], [5.166, 1.991, 19.612], [3.4, 0.624, 23.178], [6.901, 0.624, 23.19], [5.156, 8.36, 23.765], [-0.102, 9.261, 20.284], [3.167, 1.45, 17.729], [2.069, 4.415, 19.142], [3.455, 3.986, 21.216], [3.412, 9.546, 24.482], [1.43, 9.863, 18.323], [8.66, 1.956, 23.362], [-0.109, 0.669, 19.232], [2.532, 10.474, 16.408], [3.478, 0.75, 19.518], [3.42, 5.918, 22.162], [3.464, 6.73, 20.247], [1.658, 1.96, 23.344], [6.945, 6.594, 20.241], [1.648, 7.453, 21.965], [6.956, 5.72, 18.413], [3.461, 1.528, 21.416], [1.076, 9.928, 15.157], [3.298, 9.3, 20.271], [1.714, 2.968, 21.46], [5.17, 4.932, 22.659], [6.96, 4.317, 16.796], [-0.101, 0.622, 23.189], [5.15, 7.452, 21.959], [3.409, 7.105, 23.902], [8.215, 8.865, 15.017], [-0.095, 9.542, 24.49], [5.163, 4.628, 18.668], [6.908, 0.678, 19.419], [6.899, 9.545, 24.49], [3.515, 8.833, 16.13], [1.669, 4.93, 22.66], [-0.09, 7.101, 23.908], [6.936, 3.992, 21.084], [6.924, 5.916, 22.161], [-0.064, 4.052, 20.869], [6.862, 9.246, 20.449], [3.853, 1.04, 15.331], [5.158, 10.025, 22.63], [3.51, 5.678, 18.502], [8.592, 2.128, 19.465], [0.304, 5.18, 18.888], [8.569, 8.261, 19.954], [5.192, 3.016, 21.546], [1.656, 8.355, 23.77], [-0.173, 6.664, 20.195], [8.207, 7.355, 18.12], [-0.294, 1.434, 21.337], [8.662, 7.449, 21.964], [8.653, 10.019, 22.644], [1.585, 8.233, 19.927], [9.236, 6.818, 13.661], [3.448, 2.403, 13.384], [-0.153, 4.754, 13.743], [5.47, 3.462, 14.611], [7.822, 4.452, 12.693], [6.978, 1.552, 17.419], [-0.106, 7.946, 16.484], [1.598, 1.704, 19.806], [1.469, 6.204, 14.817], [2.79, 8.272, 13.823], [8.794, 3.36, 15.169], [6.026, 9.052, 16.544], [0.444, 5.006, 16.832], [9.968, 2.48, 10.617], [4.873, 2.758, 16.936], [0.811, 9.234, 11.651], [9.486, 0.756, 14.555]]}, "run_times": ["melt and quench of 2 cells with the learned potential PET-MAD, 64 runs (161 atoms): 2,527 to 5,559 s each on 4 vCPUs (AMD EPYC, Intel Xeon).", "r²SCAN relaxation, 128 runs (161 atoms): 138 to 1,475 s each on 16 vCPUs (AMD EPYC, Intel Xeon).", "HSE06 single point, 4 runs (161 atoms): 414 to 770 s each on 16 vCPUs (AMD EPYC, Intel Xeon)."]}